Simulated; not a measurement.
{"formula": "NiAuS2", "space_group": "R-3m", "property": "band gap", "method": {"name": "HSE06, without phonons or spin–orbit coupling", "program": "dft", "known_error": "In our tests HSE06 left no gap in two magnets that are measured to have one of about 1 eV or more."}, "notes": ["The calculation keeps the crystal's symmetry, so it could miss a gap that needs orbitals or charges to order, or atoms to pair.", "The remaining notes are on the crystal's structure and ground state.", "Without a U, r²SCAN can turn an insulating sulfide or selenide with moments into a metal, as r²SCAN did GaV₄S₈ in our tests, though most such metals had no gap in HSE06 either.", "r²SCAN can give a metal moments that are too large, or that the real one lacks, and can choose the wrong order."], "caution": "The crystal's structure or ground state is in some doubt; see the notes after the results.", "structure": {"cell": {"a": 3.41, "c": 20.977}, "sites": [["Ni", "3a", 0, 0, 0], ["Au", "3b", 0, 0, 0.5], ["S", "6c", 0, 0, 0.3904]], "relaxed_in": "r²SCAN", "starting_structure": "a calculated one from the Alexandria database"}, "values": {"band_gap_eV": 0.0, "sizes_of_the_largest_moments_within_atomic_spheres_μB": {"Ni": 1.13}}, "ground_state": {"method": "r²SCAN", "program": "dft", "energy_above_hull_meV_per_atom": 0, "band_gap_eV": 0.0, "band_gap_with_spin_orbit_eV": 0.0, "magnetic_order": "antiferromagnetic"}, "notes_on_the_results": {"notes": ["The remaining notes are on the crystal's structure and ground state.", "The Ni ions lie on a symmetry axis and, by a rough count from the net moment, may have their d level partly filled, and no run started from a Jahn–Teller distortion that alternates from ion to ion. So r²SCAN could have missed a gap that needs such a distortion, or an order of the orbitals or charges."]}, "run_times": {"this_property": ["HSE06 single point with band energies, 2 runs (8 atoms, 128 k-points, bands at 4 k-points, spin-polarised): 52 to 61 s each on 16 vCPUs (AMD EPYC).", "PBEsol+U single point, 6 runs (8 atoms, 25 k-points, spin-polarised): 6 to 9 s each on 4 vCPUs (AMD EPYC), summing to 46 s.", "PBEsol+U search for the lowest filling of the orbitals (8 atoms, 25 k-points, spin-polarised, light settings): 14 s on 4 vCPUs (AMD EPYC).", "Together these used 34 vCPU-minutes."]}}